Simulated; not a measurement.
{"material": "amorphous Zr₅₀Pb₂₅Ti₂₅ oxide", "nominal_atomic_percent": {"O": 63.64, "Pb": 9.09, "Ti": 9.09, "Zr": 18.18}, "how_its_cells_were_made": "The learned potential PET-MAD-S 1.6 cooled 6 melts of about 99 atoms (starting temperature 3900 to 4300 K) at 85 to 95 K/ps, with its pressure corrected to DFT's, to 45% of their starting temperature, and then to 300 K in a few ps. VASP, in r²SCAN+rVV10 without spin, then relaxed each glass's atoms and volume at 0 K. Springs kept the hot anions from pairing. So fast a quench leaves more disorder than a real glass has, and the composition may really crystallise or unmix.", "cells": 6, "density": {"method": "The volume that VASP's r²SCAN+rVV10 gave after the learned potential's quench.", "known_error": "It was 4% from the measured density (root mean square) in 45 oxide glasses and dense films.", "g_per_cm3": 5.87}, "thermal_conductivity": {"method": "Calculated by the harmonic theory of Allen and Feldman, in r²SCAN+rVV10 without spin, by our plane-wave PAW DFT code. That relaxed each cell's atoms again at its volume, to 0.003 eV/Å, and found its force constants by perturbation theory, at 500 eV and Γ. They were interpolated to 4×4×4 wavevectors, with the long-ranged forces of the Born charges. A mode's diffusivity sums its couplings to the others by the heat flux, and we gave that sum's delta function a Gaussian's standard deviation of 1.1 meV, which is four spacings of the lower half of the modes. The modes have Bose–Einstein statistics, and the structure is frozen at every temperature. Anharmonicity, the long free paths of sound waves, any electrons' heat and a film's interfaces are left out.", "known_error": "It usually reads low, and it failed its check on films. For about 55 bulk oxide glasses at room temperature, it gave a median 0.8 of the measured value, and 0.65 to 1.1 for eight in ten. About a quarter of those were measured as diffusivities, which we multiplied by our own heat capacities. For 19 oxide and nitride films the median was 0.8 too, but that range was 0.5 to 1.6, and it predicted the changes between one laboratory's films no better than assuming none. In–Zn and In–Ga–Zn oxides read 0.45 to 0.75, and no oxide of Hf or Zr could be checked. Other temperatures are nearly unchecked, and the cold values can be much lower still, as Si₃N₄'s was at 100 K.", "numerical_tests": "In tests on three to fourteen oxide cells each, other k-points, a higher cutoff or HSE06 moved the value at 300 K by under 2%. Twice the atoms moved Al₂O₃'s by 2%, and SiO₂'s by −1 ± 8%. VASP's force constants, with our own sum, agreed within 3% in two cells.", "cautions": ["Some of these results are doubtful; see the notes after them."], "at_300_k_w_per_m_k": 0.764, "its_standard_error_over_the_cells": 0.009, "by_cell_at_300_k_w_per_m_k": {"1": 0.775, "2": 0.721, "3": 0.78, "4": 0.77, "5": 0.764, "6": 0.773}, "thermal_diffusivity_at_300_k_mm2_per_s": 0.336, "by_temperature_w_per_m_k": {"100 K": 0.36, "150 K": 0.514, "200 K": 0.627, "250 K": 0.707, "300 K": 0.764, "400 K": 0.834, "500 K": 0.873, "600 K": 0.896}, "notes_on_the_results": {"cautions": ["In cell 5, some interpolated modes away from Γ are imaginary, and are left out."]}}, "minimum_thermal_conductivity": {"method": "Cahill and Pohl's formula, for comparison, with the speeds of sound from Voigt's averages of VASP's r²SCAN+rVV10 elastic constants. For those a learned potential proposed how the ions follow a strain.", "known_error": "For about 75 oxides and nitrides, the value at 300 K was a median 1.0 times the measured one, and 0.7 to 1.6 for eight in ten. Such cells' Young's moduli average about a fifth under the measured ones, so the speeds are probably a tenth low.", "longitudinal_and_transverse_speeds_km_per_s": [4.59, 2.4], "at_300_k_w_per_m_k": 0.82, "at_high_temperature_w_per_m_k": 0.9}, "thermodynamics": {"method": "Our harmonic sums over the same r²SCAN+rVV10 modes of our DFT code, at constant volume.", "known_error": "They weren't checked against measurements. They leave out anharmonicity, expansion, the glass transition and the configurational entropy.", "heat_capacity_j_per_g_k": {"100 K": 0.168, "150 K": 0.249, "200 K": 0.31, "250 K": 0.355, "300 K": 0.387, "400 K": 0.428, "500 K": 0.45, "600 K": 0.464}, "vibrational_entropy_at_300_k_j_per_k_and_mole_of_atoms": 21.6, "zero_point_energy_mev_per_atom": 64.1}, "vibrations": {"method": "Our sums over the same harmonic r²SCAN+rVV10 modes and Allen–Feldman diffusivities of our DFT code, with the cells pooled. A participation ratio is 1 where all atoms share a mode's energy equally.", "known_error": "They weren't checked against measurements. In four cells of various glasses, VASP's wavenumbers agreed within about 5 cm⁻¹ (root mean square). So small a cell describes the lowest band poorly, and overstates a localised mode's participation ratio.", "columns": ["per cent of the modes", "their mean diffusivity in mm²/s", "per cent of the conductivity at 300 K", "their mean participation ratio at Γ", "per cent of the infrared intensity at Γ, by the Born charges of every cell"], "by_wavenumber_per_cm": {"0 to 50": [3.7, 0.473, 6.6, 0.09, 0.3], "50 to 100": [8.8, 0.319, 10.7, 0.16, 1.3], "100 to 150": [8.1, 0.403, 12.2, 0.36, 2.1], "150 to 200": [8.9, 0.382, 12.3, 0.38, 3.8], "200 to 250": [8.7, 0.359, 10.9, 0.41, 5.9], "250 to 300": [8.5, 0.333, 9.4, 0.42, 8.8], "300 to 350": [8.0, 0.302, 7.6, 0.41, 11.0], "350 to 400": [7.6, 0.305, 6.8, 0.37, 14.1], "400 to 450": [7.4, 0.297, 6.0, 0.35, 12.6], "450 to 500": [7.0, 0.284, 5.1, 0.33, 11.3], "500 to 550": [5.7, 0.284, 3.8, 0.3, 9.2], "550 to 600": [4.8, 0.296, 3.0, 0.3, 6.5], "600 to 650": [3.3, 0.299, 1.9, 0.28, 4.8], "650 to 700": [2.7, 0.321, 1.5, 0.27, 2.5], "700 to 750": [2.6, 0.315, 1.3, 0.23, 2.2], "750 to 800": [2.3, 0.236, 0.7, 0.16, 1.9], "800 to 850": [1.5, 0.155, 0.3, 0.09, 1.3], "850 to 900": [0.5, 0.079, 0.0, 0.06, 0.5]}}, "dielectric_response": {"method": "Perturbation theory in r²SCAN+rVV10 by our DFT code, on a shifted 2×2×2 mesh, with the ions' part from the harmonic modes at Γ. One soft mode can dominate that part in a cell, so these are medians over every cell.", "known_error": "These weren't themselves checked against measurements. In 356 oxide cells both constants were a median 2% above those of a method in VASP, whose static constant erred by about 25% against measured oxides. That one was 1.6 to 1.8 times too high for five of nine films with much La or Zr, and only 0.4 to 0.6 of the four highest measured constants, those of Nb₂O₅, SrTa₂O₆, LaLuO₃ and a bismuth borate.", "electronic_dielectric_constant": 4.8, "static_dielectric_constant": 25.2, "mean_born_charges_e": {"O": -2.63, "Pb": 3.17, "Ti": 4.78, "Zr": 5.24}}, "run_times": ["r²SCAN+rVV10 relaxation, perturbation theory with a field and Allen–Feldman sums in our DFT code, 6 runs (99 atoms): 559 to 792 s each on 16 vCPUs (AMD EPYC)."]}